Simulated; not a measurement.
{"material": "amorphous Hf₅₆Ta₃₄Ba₁₀ oxide", "nominal_atomic_percent": {"Ba": 3.26, "Hf": 18.24, "O": 67.43, "Ta": 11.07}, "how_its_cells_were_made": "The learned potential PET-MAD-S 1.6 cooled 6 melts of about 100 atoms (starting temperature 4400 to 4500 K) at 97 to 99 K/ps, with its pressure corrected to DFT's, to 45% of their starting temperature, and then to 300 K in a few ps. VASP, in r²SCAN+rVV10 without spin, then relaxed each glass's atoms and volume at 0 K. Springs kept the hot anions from pairing. So fast a quench leaves more disorder than a real glass has, and the composition may really crystallise or unmix.", "cells": 6, "density": {"method": "The volume that VASP's r²SCAN+rVV10 gave after the learned potential's quench.", "known_error": "It was 4% from the measured density (root mean square) in 45 oxide glasses and dense films.", "g_per_cm3": 8.49}, "thermal_conductivity": {"method": "Calculated by the harmonic theory of Allen and Feldman, in r²SCAN+rVV10 without spin, by our plane-wave PAW DFT code. That relaxed each cell's atoms again at its volume, to 0.003 eV/Å, and found its force constants by perturbation theory, at 500 eV and Γ. They were interpolated to 4×4×4 wavevectors, with the long-ranged forces of the Born charges. A mode's diffusivity sums its couplings to the others by the heat flux, and we gave that sum's delta function a Gaussian's standard deviation of 1.1 meV, which is four spacings of the lower half of the modes. The modes have Bose–Einstein statistics, and the structure is frozen at every temperature. Anharmonicity, the long free paths of sound waves, any electrons' heat and a film's interfaces are left out.", "known_error": "It usually reads low, and it failed its check on films. For about 55 bulk oxide glasses at room temperature, it gave a median 0.8 of the measured value, and 0.65 to 1.1 for eight in ten. About a quarter of those were measured as diffusivities, which we multiplied by our own heat capacities. For 19 oxide and nitride films the median was 0.8 too, but that range was 0.5 to 1.6, and it predicted the changes between one laboratory's films no better than assuming none. In–Zn and In–Ga–Zn oxides read 0.45 to 0.75, and no oxide of Hf or Zr could be checked. Other temperatures are nearly unchecked, and the cold values can be much lower still, as Si₃N₄'s was at 100 K.", "numerical_tests": "In tests on three to fourteen oxide cells each, other k-points, a higher cutoff or HSE06 moved the value at 300 K by under 2%. Twice the atoms moved Al₂O₃'s by 2%, and SiO₂'s by −1 ± 8%. VASP's force constants, with our own sum, agreed within 3% in two cells.", "cautions": ["Some of these results are doubtful; see the notes after them."], "at_300_k_w_per_m_k": 0.728, "its_standard_error_over_the_cells": 0.02, "by_cell_at_300_k_w_per_m_k": {"1": 0.688, "2": 0.7, "3": 0.75, "4": 0.719, "5": 0.792, "6": 0.719}, "thermal_diffusivity_at_300_k_mm2_per_s": 0.308, "by_temperature_w_per_m_k": {"100 K": 0.37, "150 K": 0.501, "200 K": 0.601, "250 K": 0.674, "300 K": 0.728, "400 K": 0.796, "500 K": 0.835, "600 K": 0.858}, "notes_on_the_results": {"cautions": ["In cells 2 and 4, some interpolated modes away from Γ are imaginary, and are left out."]}}, "minimum_thermal_conductivity": {"method": "Cahill and Pohl's formula, for comparison, with the speeds of sound from Voigt's averages of VASP's r²SCAN+rVV10 elastic constants. For those a learned potential proposed how the ions follow a strain.", "known_error": "For about 75 oxides and nitrides, the value at 300 K was a median 1.0 times the measured one, and 0.7 to 1.6 for eight in ten. Such cells' Young's moduli average about a fifth under the measured ones, so the speeds are probably a tenth low.", "longitudinal_and_transverse_speeds_km_per_s": [4.29, 2.32], "at_300_k_w_per_m_k": 0.82, "at_high_temperature_w_per_m_k": 0.89}, "thermodynamics": {"method": "Our harmonic sums over the same r²SCAN+rVV10 modes of our DFT code, at constant volume.", "known_error": "They weren't checked against measurements. They leave out anharmonicity, expansion, the glass transition and the configurational entropy.", "heat_capacity_j_per_g_k": {"100 K": 0.123, "150 K": 0.178, "200 K": 0.221, "250 K": 0.254, "300 K": 0.278, "400 K": 0.309, "500 K": 0.327, "600 K": 0.338}, "vibrational_entropy_at_300_k_j_per_k_and_mole_of_atoms": 21.1, "zero_point_energy_mev_per_atom": 67.6}, "vibrations": {"method": "Our sums over the same harmonic r²SCAN+rVV10 modes and Allen–Feldman diffusivities of our DFT code, with the cells pooled. A participation ratio is 1 where all atoms share a mode's energy equally.", "known_error": "They weren't checked against measurements. In four cells of various glasses, VASP's wavenumbers agreed within about 5 cm⁻¹ (root mean square). So small a cell describes the lowest band poorly, and overstates a localised mode's participation ratio.", "columns": ["per cent of the modes", "their mean diffusivity in mm²/s", "per cent of the conductivity at 300 K", "their mean participation ratio at Γ", "per cent of the infrared intensity at Γ, by the Born charges of every cell"], "by_wavenumber_per_cm": {"0 to 50": [2.6, 0.633, 7.1, 0.15, 0.2], "50 to 100": [9.5, 0.418, 16.8, 0.23, 1.0], "100 to 150": [10.2, 0.344, 14.6, 0.27, 1.7], "150 to 200": [9.1, 0.283, 10.4, 0.32, 3.2], "200 to 250": [8.0, 0.239, 7.4, 0.35, 5.7], "250 to 300": [6.6, 0.269, 6.6, 0.33, 10.1], "300 to 350": [6.6, 0.291, 6.7, 0.33, 11.7], "350 to 400": [6.2, 0.286, 5.8, 0.32, 11.3], "400 to 450": [6.7, 0.276, 5.7, 0.31, 10.1], "450 to 500": [6.4, 0.26, 4.7, 0.28, 9.0], "500 to 550": [5.6, 0.254, 3.7, 0.24, 7.5], "550 to 600": [4.7, 0.259, 2.9, 0.23, 6.7], "600 to 650": [4.7, 0.264, 2.6, 0.23, 7.8], "650 to 700": [3.2, 0.3, 1.8, 0.24, 5.1], "700 to 750": [2.8, 0.307, 1.5, 0.23, 2.6], "750 to 800": [2.5, 0.266, 1.0, 0.2, 2.3], "800 to 850": [2.1, 0.167, 0.5, 0.14, 1.9], "850 to 900": [1.4, 0.059, 0.1, 0.07, 0.9], "900 to 950": [0.9, 0.037, 0.0, 0.04, 1.0], "950 to 1000": [0.2, 0.036, 0.0, 0.03, 0.3]}}, "dielectric_response": {"method": "Perturbation theory in r²SCAN+rVV10 by our DFT code, on a shifted 2×2×2 mesh, with the ions' part from the harmonic modes at Γ. One soft mode can dominate that part in a cell, so these are medians over every cell.", "known_error": "These weren't themselves checked against measurements. In 356 oxide cells both constants were a median 2% above those of a method in VASP, whose static constant erred by about 25% against measured oxides. That one was 1.6 to 1.8 times too high for five of nine films with much La or Zr, and only 0.4 to 0.6 of the four highest measured constants, those of Nb₂O₅, SrTa₂O₆, LaLuO₃ and a bismuth borate.", "electronic_dielectric_constant": 4.25, "static_dielectric_constant": 19.4, "mean_born_charges_e": {"Ba": 2.91, "Hf": 5.03, "O": -2.44, "Ta": 5.68}}, "run_times": ["r²SCAN+rVV10 relaxation, perturbation theory with a field and Allen–Feldman sums in our DFT code, 6 runs (97 to 102 atoms): 638 to 938 s each on 16 vCPUs (AMD EPYC)."]}